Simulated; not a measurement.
{"material": "amorphous Al₀.₈Zn₀.₂O₁.₄ on 4H-SiC", "family": "amorphous insulators on GaN and silicon carbide", "design": {"channel": "4H-SiC", "host": "Al", "guest": "Zn", "share": 0.2, "nitrogen": 0}, "what": "one periodic stack of amorphous Al₀.₈Zn₀.₂O₁.₄ and 4H-SiC(0001), with two interfaces", "formula": "Al40Zn10C120H24O82Si120", "method": "Quenched from the melt with the learned potential PET-MAD, and partly relaxed in r²SCAN with the channel's inner planes held. The barriers use this stack's line-up, HSE06 edges for the channel, and dielectric-dependent PBE0 edges for the vibrating glass. The channel is two mirrored halves, whose backs are capped with hydrogen and face each other across a gap.", "check_against_measurements": {"summary": "Barriers for holes were compared with 18 photoemission values from three groups, mostly of simple oxides on GaN. A change of insulator within one group's values was 0.63 eV off, against 1.03 eV for predicting no change, but among the metal oxides alone it was hardly better than predicting no change. Barriers for electrons failed the same check (1.6 eV off, no better than no change), and oxynitrides, the interface's own dipole and the other properties are unchecked.", "properties": {"barrier for holes": {"bar": "missed, with an error in a change of 0.63 eV, where 0.5 was allowed and predicting no change gives 1.03", "least_change_taken_as_resolved": "0.65 eV"}}, "failed": {"barrier for electrons": "an error in a change of 1.63 eV, against a bar of 0.50 and 1.60 for predicting no change"}}, "known_limit": "Against 12 measured cases on GaN and SiC, ten of this method's conduction edges were within about 0.8 eV, as often high as low. MgO's was about 3 eV too low, and that of an oxide of Al and Ti 1.5 eV too high. So a change in the barrier for electrons between insulators was no better than predicting none.", "caveats": ["By our own rule, a cell is partly crystallised if its cations' strongest Bragg peak is over half a perfect crystal's. Glassy ones have 0.15 to 0.4 of it, and some lie between.", "The hybrid's gaps of these glasses can miss those of real films by about 2 eV either way. Silica's is 9.9 eV against a measured 8.9 (Afanas'ev and Stesmans, 2000), and MgO's barriers on GaN are 2.3 eV for holes and 0.1 for electrons, against a measured 1.2 and 2.8 (Supardan and colleagues, 2019)."], "against_photoemission": "This very pair wasn't compared. In the check's Al₂O₃ on 4H-SiC, the insulator's conduction edge over the channel's valence edge is 0.82 eV below one group's measured value, and the barrier for holes is 0.71 eV above one group's measured value. This design may miss by another amount.", "quench_ps": 13.8, "partly_crystallised": false, "strongest_bragg_peak_of_the_cations": 0.36, "barriers_ev": {"electrons": 0.13, "holes": 3.187}, "r2scan_gap_at_one_k_point_ev": 2.221, "largest_force_left_ev_angstrom": 0.057, "structure_from_learned_potential": {"lattice_angstrom": [[9.228, 5.328, 0.0], [-9.228, 5.328, 0.0], [0.0, 0.0, 45.632]], "sites_fractional": [["Si", 0.0072, 0.5092, 0.6023], ["Si", 0.1709, 0.8436, 0.5998], ["Si", 0.0033, 0.0125, 0.6025], ["Si", 0.1685, 0.3374, 0.5997], ["Si", 0.3333, 0.6721, 0.5983], ["Si", 0.3413, 0.1767, 0.6029], ["Si", 0.5026, 0.5118, 0.6015], ["Si", 0.6681, 0.8416, 0.6006], ["Si", 0.4987, 0.0056, 0.5994], ["Si", 0.6667, 0.3409, 0.6019], ["Si", 0.8394, 0.6727, 0.602], ["Si", 0.8307, 0.1705, 0.5997], ["C", 0.1681, 0.6743, 0.5861], ["C", 0.3354, 0.0081, 0.5864], ["C", 0.1719, 0.1721, 0.5876], ["C", 0.3349, 0.505, 0.5864], ["C", 0.5011, 0.8391, 0.5861], ["C", 0.5032, 0.344, 0.5875], ["C", 0.6723, 0.6746, 0.588], ["C", 0.8347, 0.0055, 0.5867], ["C", 0.6656, 0.1731, 0.5871], ["C", 0.8372, 0.5049, 0.5884], ["C", 0.0017, 0.8416, 0.5883], ["C", 0.0002, 0.3384, 0.5872], ["Si", 0.1665, 0.6676, 0.5451], ["Si", 0.3336, 0.0015, 0.5453], ["Si", 0.1677, 0.1672, 0.546], ["Si", 0.3337, 0.5001, 0.5452], ["Si", 0.5002, 0.8343, 0.545], ["Si", 0.5002, 0.3353, 0.546], ["Si", 0.668, 0.6678, 0.5459], ["Si", 0.8337, 0.0006, 0.5455], ["Si", 0.6665, 0.1681, 0.5454], ["Si", 0.834, 0.5007, 0.5462], ["Si", 0.9998, 0.8348, 0.546], ["Si", 0.9997, 0.3343, 0.5456], ["C", 0.1667, 0.5, 0.5317], ["C", 0.3333, 0.8333, 0.5317], ["C", 0.1667, 1.0, 0.5317], ["C", 0.3333, 0.3333, 0.5317], ["C", 0.5, 0.6667, 0.5317], ["C", 0.5, 0.1667, 0.5317], ["C", 0.6667, 0.5, 0.5317], ["C", 0.8333, 0.8333, 0.5317], ["C", 0.6667, 1.0, 0.5317], ["C", 0.8333, 0.3333, 0.5317], ["C", 0.0, 0.6667, 0.5317], ["C", 0.0, 0.1667, 0.5317], ["Si", 0.1667, 0.5, 0.4902], ["Si", 0.3333, 0.8333, 0.4902], ["Si", 0.1667, 1.0, 0.4902], ["Si", 0.3333, 0.3333, 0.4902], ["Si", 0.5, 0.6667, 0.4902], ["Si", 0.5, 0.1667, 0.4902], ["Si", 0.6667, 0.5, 0.4902], ["Si", 0.8333, 0.8333, 0.4902], ["Si", 0.6667, 1.0, 0.4902], ["Si", 0.8333, 0.3333, 0.4902], ["Si", 0.0, 0.6667, 0.4902], ["Si", 0.0, 0.1667, 0.4902], ["C", 0.1667, 0.6667, 0.4764], ["C", 0.3333, 0.0, 0.4764], ["C", 0.1667, 0.1667, 0.4764], ["C", 0.3333, 0.5, 0.4764], ["C", 0.5, 0.8333, 0.4764], ["C", 0.5, 0.3333, 0.4764], ["C", 0.6667, 0.6667, 0.4764], ["C", 0.8333, 0.0, 0.4764], ["C", 0.6667, 0.1667, 0.4764], ["C", 0.8333, 0.5, 0.4764], ["C", 0.0, 0.8333, 0.4764], ["C", 0.0, 0.3333, 0.4764], ["Si", 0.1667, 0.6667, 0.435], ["Si", 0.3333, 0.0, 0.435], ["Si", 0.1667, 0.1667, 0.435], ["Si", 0.3333, 0.5, 0.435], ["Si", 0.5, 0.8333, 0.435], ["Si", 0.5, 0.3333, 0.435], ["Si", 0.6667, 0.6667, 0.435], ["Si", 0.8333, 0.0, 0.435], ["Si", 0.6667, 0.1667, 0.435], ["Si", 0.8333, 0.5, 0.435], ["Si", 0.0, 0.8333, 0.435], ["Si", 0.0, 0.3333, 0.435], ["C", 1.0, 0.5, 0.4213], ["C", 0.1667, 0.8333, 0.4213], ["C", 0.0, 0.0, 0.4213], ["C", 0.1667, 0.3333, 0.4213], ["C", 0.3333, 0.6667, 0.4213], ["C", 0.3333, 0.1667, 0.4213], ["C", 0.5, 0.5, 0.4213], ["C", 0.6667, 0.8333, 0.4213], ["C", 0.5, 1.0, 0.4213], ["C", 0.6667, 0.3333, 0.4213], ["C", 0.8333, 0.6667, 0.4213], ["C", 0.8333, 0.1667, 0.4213], ["Si", 1.0, 0.5, 0.3798], ["Si", 0.1667, 0.8333, 0.3798], ["Si", 0.0, 0.0, 0.3798], ["Si", 0.1667, 0.3333, 0.3798], ["Si", 0.3333, 0.6667, 0.3798], ["Si", 0.3333, 0.1667, 0.3798], ["Si", 0.5, 0.5, 0.3798], ["Si", 0.6667, 0.8333, 0.3798], ["Si", 0.5, 1.0, 0.3798], ["Si", 0.6667, 0.3333, 0.3798], ["Si", 0.8333, 0.6667, 0.3798], ["Si", 0.8333, 0.1667, 0.3798], ["C", 0.1667, 0.6667, 0.366], ["C", 0.3333, 0.0, 0.366], ["C", 0.1667, 0.1667, 0.366], ["C", 0.3333, 0.5, 0.366], ["C", 0.5, 0.8333, 0.366], ["C", 0.5, 0.3333, 0.366], ["C", 0.6667, 0.6667, 0.366], ["C", 0.8333, 0.0, 0.366], ["C", 0.6667, 0.1667, 0.366], ["C", 0.8333, 0.5, 0.366], ["C", 0.0, 0.8333, 0.366], ["C", 0.0, 0.3333, 0.366], ["H", 0.1667, 0.6667, 0.3426], ["H", 0.3333, 0.0, 0.3426], ["H", 0.1667, 0.1667, 0.3426], ["H", 0.3333, 0.5, 0.3426], ["H", 0.5, 0.8333, 0.3426], ["H", 0.5, 0.3333, 0.3426], ["H", 0.6667, 0.6667, 0.3426], ["H", 0.8333, 0.0, 0.3426], ["H", 0.6667, 0.1667, 0.3426], ["H", 0.8333, 0.5, 0.3426], ["H", 0.0, 0.8333, 0.3426], ["H", 0.0, 0.3333, 0.3426], ["Si", 0.9952, 0.4954, 0.0012], ["Si", 0.1676, 0.8274, 0.9996], ["Si", 0.9968, 0.9994, 0.0007], ["Si", 0.16, 0.328, 0.0012], ["Si", 0.3264, 0.6606, 0.998], ["Si", 0.3258, 0.161, 0.0005], ["Si", 0.4978, 0.5005, 0.9999], ["Si", 0.6679, 0.8293, 0.9988], ["Si", 0.4947, 0.0003, 0.9989], ["Si", 0.6672, 0.3311, 0.9994], ["Si", 0.8291, 0.6614, 0.0013], ["Si", 0.8293, 0.1625, 0.0006], ["C", 0.1635, 0.662, 0.0139], ["C", 0.3294, 0.9964, 0.0141], ["C", 0.1632, 0.1643, 0.0148], ["C", 0.3293, 0.4968, 0.0133], ["C", 0.4973, 0.8306, 0.0108], ["C", 0.497, 0.3305, 0.0121], ["C", 0.6642, 0.6644, 0.0145], ["C", 0.8294, 0.9967, 0.0141], ["C", 0.663, 0.1628, 0.0135], ["C", 0.8309, 0.497, 0.0149], ["C", 0.9998, 0.8312, 0.0125], ["C", 0.9948, 0.3293, 0.0143], ["Si", 0.1664, 0.6661, 0.0552], ["Si", 0.3327, 0.9993, 0.0552], ["Si", 0.1663, 0.1663, 0.0556], ["Si", 0.3328, 0.4998, 0.0549], ["Si", 0.4995, 0.8328, 0.054], ["Si", 0.4996, 0.3331, 0.0545], ["Si", 0.6661, 0.6665, 0.0554], ["Si", 0.8322, 0.9992, 0.0553], ["Si", 0.6659, 0.1659, 0.055], ["Si", 0.8328, 0.4994, 0.0556], ["Si", 0.0004, 0.833, 0.0548], ["Si", 0.9989, 0.3325, 0.0556], ["C", 0.1667, 0.5, 0.0689], ["C", 0.3333, 0.8333, 0.0689], ["C", 0.1667, 1.0, 0.0689], ["C", 0.3333, 0.3333, 0.0689], ["C", 0.5, 0.6667, 0.0689], ["C", 0.5, 0.1667, 0.0689], ["C", 0.6667, 0.5, 0.0689], ["C", 0.8333, 0.8333, 0.0689], ["C", 0.6667, 1.0, 0.0689], ["C", 0.8333, 0.3333, 0.0689], ["C", 0.0, 0.6667, 0.0689], ["C", 0.0, 0.1667, 0.0689], ["Si", 0.1667, 0.5, 0.1104], ["Si", 0.3333, 0.8333, 0.1104], ["Si", 0.1667, 1.0, 0.1104], ["Si", 0.3333, 0.3333, 0.1104], ["Si", 0.5, 0.6667, 0.1104], ["Si", 0.5, 0.1667, 0.1104], ["Si", 0.6667, 0.5, 0.1104], ["Si", 0.8333, 0.8333, 0.1104], ["Si", 0.6667, 1.0, 0.1104], ["Si", 0.8333, 0.3333, 0.1104], ["Si", 0.0, 0.6667, 0.1104], ["Si", 0.0, 0.1667, 0.1104], ["C", 0.1667, 0.6667, 0.1242], ["C", 0.3333, 0.0, 0.1242], ["C", 0.1667, 0.1667, 0.1242], ["C", 0.3333, 0.5, 0.1242], ["C", 0.5, 0.8333, 0.1242], ["C", 0.5, 0.3333, 0.1242], ["C", 0.6667, 0.6667, 0.1242], ["C", 0.8333, 0.0, 0.1242], ["C", 0.6667, 0.1667, 0.1242], ["C", 0.8333, 0.5, 0.1242], ["C", 0.0, 0.8333, 0.1242], ["C", 0.0, 0.3333, 0.1242], ["Si", 0.1667, 0.6667, 0.1655], ["Si", 0.3333, 0.0, 0.1655], ["Si", 0.1667, 0.1667, 0.1655], ["Si", 0.3333, 0.5, 0.1655], ["Si", 0.5, 0.8333, 0.1655], ["Si", 0.5, 0.3333, 0.1655], ["Si", 0.6667, 0.6667, 0.1655], ["Si", 0.8333, 0.0, 0.1655], ["Si", 0.6667, 0.1667, 0.1655], ["Si", 0.8333, 0.5, 0.1655], ["Si", 0.0, 0.8333, 0.1655], ["Si", 0.0, 0.3333, 0.1655], ["C", 1.0, 0.5, 0.1792], ["C", 0.1667, 0.8333, 0.1792], ["C", 0.0, 0.0, 0.1792], ["C", 0.1667, 0.3333, 0.1792], ["C", 0.3333, 0.6667, 0.1792], ["C", 0.3333, 0.1667, 0.1792], ["C", 0.5, 0.5, 0.1792], ["C", 0.6667, 0.8333, 0.1792], ["C", 0.5, 1.0, 0.1792], ["C", 0.6667, 0.3333, 0.1792], ["C", 0.8333, 0.6667, 0.1792], ["C", 0.8333, 0.1667, 0.1792], ["Si", 1.0, 0.5, 0.2207], ["Si", 0.1667, 0.8333, 0.2207], ["Si", 0.0, 0.0, 0.2207], ["Si", 0.1667, 0.3333, 0.2207], ["Si", 0.3333, 0.6667, 0.2207], ["Si", 0.3333, 0.1667, 0.2207], ["Si", 0.5, 0.5, 0.2207], ["Si", 0.6667, 0.8333, 0.2207], ["Si", 0.5, 1.0, 0.2207], ["Si", 0.6667, 0.3333, 0.2207], ["Si", 0.8333, 0.6667, 0.2207], ["Si", 0.8333, 0.1667, 0.2207], ["C", 0.1667, 0.6667, 0.2345], ["C", 0.3333, 0.0, 0.2345], ["C", 0.1667, 0.1667, 0.2345], ["C", 0.3333, 0.5, 0.2345], ["C", 0.5, 0.8333, 0.2345], ["C", 0.5, 0.3333, 0.2345], ["C", 0.6667, 0.6667, 0.2345], ["C", 0.8333, 0.0, 0.2345], ["C", 0.6667, 0.1667, 0.2345], ["C", 0.8333, 0.5, 0.2345], ["C", 0.0, 0.8333, 0.2345], ["C", 0.0, 0.3333, 0.2345], ["H", 0.1667, 0.6667, 0.258], ["H", 0.3333, 0.0, 0.258], ["H", 0.1667, 0.1667, 0.258], ["H", 0.3333, 0.5, 0.258], ["H", 0.5, 0.8333, 0.258], ["H", 0.5, 0.3333, 0.258], ["H", 0.6667, 0.6667, 0.258], ["H", 0.8333, 0.0, 0.258], ["H", 0.6667, 0.1667, 0.258], ["H", 0.8333, 0.5, 0.258], ["H", 0.0, 0.8333, 0.258], ["H", 0.0, 0.3333, 0.258], ["Zn", 0.233, 0.552, 0.8859], ["O", 0.9873, 0.2278, 0.7276], ["O", 0.1222, 0.8253, 0.8737], ["O", 0.6487, 0.8461, 0.6365], ["Al", 0.4465, 0.6663, 0.7143], ["O", 0.8685, 0.9083, 0.7297], ["Al", 0.9082, 0.4907, 0.7505], ["O", 0.5143, 0.9629, 0.7888], ["O", 0.3994, 0.037, 0.9095], ["O", 0.5033, 0.525, 0.9641], ["Al", 0.1643, 0.4198, 0.7895], ["Zn", 0.8162, 0.6665, 0.7912], ["Zn", 0.6561, 0.5129, 0.6591], ["O", 0.8536, 0.6679, 0.6388], ["Zn", 0.6532, 0.1315, 0.9382], ["O", 0.989, 0.49, 0.9647], ["O", 0.3307, 0.6638, 0.6343], ["O", 0.5792, 0.6469, 0.9073], ["Zn", 0.375, 0.2023, 0.8998], ["Al", 0.9745, 0.3691, 0.7098], ["O", 0.1344, 0.4734, 0.9225], ["O", 0.1432, 0.3138, 0.9653], ["O", 0.1576, 0.3392, 0.6356], ["O", 0.7633, 0.3469, 0.7788], ["O", 0.1936, 0.8218, 0.9635], ["O", 0.657, 0.8439, 0.8596], ["Zn", 0.6472, 0.0193, 0.8633], ["O", 0.99, 0.1579, 0.9222], ["Al", 0.8316, 0.4949, 0.9424], ["O", 0.3867, 0.4864, 0.7322], ["Al", 0.3215, 0.0586, 0.7209], ["O", 0.8321, 0.1584, 0.9637], ["Al", 0.8054, 0.8461, 0.6921], ["O", 0.2902, 0.2935, 0.9196], ["O", 0.637, 0.3497, 0.8733], ["Al", 0.9932, 0.8097, 0.9072], ["O", 0.16, 0.2587, 0.7782], ["O", 0.032, 0.3424, 0.6769], ["O", 0.8064, 0.3405, 0.7242], ["O", 0.342, 0.2021, 0.8585], ["O", 0.9968, 0.6537, 0.9237], ["Al", 0.9874, 0.3117, 0.9384], ["O", 0.6909, 0.3359, 0.9644], ["O", 0.9367, 0.7867, 0.6903], ["O", 0.0535, 0.0568, 0.8265], ["O", 0.1568, 0.3828, 0.8626], ["O", 0.664, 0.0283, 0.7342], ["Al", 0.9733, 0.1713, 0.6561], ["O", 0.3615, 0.7758, 0.7315], ["Al", 0.4305, 0.014, 0.8152], ["Al", 0.667, 0.6421, 0.9427], ["Al", 0.1782, 0.4988, 0.6562], ["O", 0.4947, 0.0068, 0.6357], ["O", 0.1787, 0.7472, 0.6808], ["Al", 0.51, 0.2057, 0.6628], ["O", 0.0499, 0.5543, 0.7217], ["O", 0.038, 0.5311, 0.6379], ["Al", 0.4622, 0.3719, 0.7218], ["O", 0.8405, 0.6752, 0.8773], ["Al", 0.0157, 0.0944, 0.7907], ["O", 0.832, 0.3332, 0.9195], ["Al", 0.3443, 0.8865, 0.6627], ["Al", 0.6562, 0.5413, 0.8861], ["Al", 0.1412, 0.1438, 0.9389], ["Al", 0.8415, 0.0555, 0.7371], ["Al", 0.9849, 0.8394, 0.741], ["O", 0.6916, 0.9824, 0.9146], ["O", 0.5485, 0.5019, 0.8527], ["Al", 0.1587, 0.6472, 0.9379], ["O", 0.2955, 0.1352, 0.9648], ["Al", 0.302, 0.9926, 0.944], ["O", 0.0032, 0.3159, 0.8148], ["Al", 0.9748, 0.6705, 0.8566], ["Al", 0.6585, 0.0098, 0.6606], ["Al", 0.9867, 0.3469, 0.851], ["Al", 0.4913, 0.6935, 0.658], ["Al", 0.794, 0.3496, 0.8826], ["O", 0.9534, 0.4915, 0.862], ["O", 0.8236, 0.0203, 0.6814], ["O", 0.0272, 0.4371, 0.7696], ["O", 0.293, 0.2046, 0.7224], ["Zn", 0.1781, 0.2188, 0.8524], ["O", 0.9022, 0.654, 0.7548], ["O", 0.3712, 0.0401, 0.6854], ["O", 0.3668, 0.1835, 0.6378], ["O", 0.512, 0.5444, 0.6376], ["Zn", 0.5956, 0.6844, 0.8342], ["O", 0.6342, 0.6391, 0.797], ["Al", 0.6467, 0.171, 0.7178], ["O", 0.6559, 0.3425, 0.6379], ["O", 0.6439, 0.1553, 0.6801], ["Zn", 0.1866, 0.2918, 0.7359], ["O", 0.2535, 0.9475, 0.8085], ["O", 0.8118, 0.6407, 0.9657], ["O", 0.5008, 0.1555, 0.7412], ["O", 0.8609, 0.101, 0.777], ["O", 0.6159, 0.7057, 0.69], ["O", 0.1765, 0.852, 0.636], ["O", 0.2854, 0.7366, 0.9025], ["O", 0.5561, 0.7397, 0.7497], ["Al", 0.024, 0.7431, 0.6612], ["Zn", 0.3187, 0.4666, 0.9409], ["Al", 0.8423, 0.9953, 0.94], ["O", 0.1706, 0.8868, 0.7323], ["Al", 0.0842, 0.9126, 0.8124], ["O", 0.3435, 0.5438, 0.7921], ["O", 0.4799, 0.0192, 0.9631], ["O", 0.3021, 0.6424, 0.9624], ["O", 0.6925, 0.5056, 0.9219], ["O", 0.8104, 0.2151, 0.8625], ["Al", 0.8788, 0.2742, 0.7852], ["Al", 0.3133, 0.8936, 0.8822], ["Al", 0.5164, 0.8817, 0.756], ["O", 0.3291, 0.5732, 0.6828], ["O", 0.5155, 0.2234, 0.8112], ["O", 0.0093, 0.9314, 0.7773], ["O", 0.4486, 0.9701, 0.853], ["O", 0.8461, 0.8516, 0.9165], ["O", 0.0033, 0.0386, 0.6378], ["O", 0.4896, 0.8538, 0.6762], ["Al", 0.686, 0.8297, 0.897], ["O", 0.9636, 0.7266, 0.821], ["O", 0.1405, 0.9802, 0.9228], ["Al", 0.1911, 0.735, 0.7185], ["O", 0.9926, 0.0154, 0.9653], ["Al", 0.4923, 0.5703, 0.7696], ["O", 0.5494, 0.3618, 0.6898], ["Al", 0.5115, 0.3214, 0.844], ["Al", 0.5724, 0.2796, 0.7738], ["O", 0.5444, 0.4165, 0.7584], ["O", 0.8181, 0.1544, 0.6358], ["O", 0.6958, 0.8259, 0.963]]}, "structure_after_r2scan": {"lattice_angstrom": [[9.228, 5.328, 0.0], [-9.228, 5.328, 0.0], [0.0, 0.0, 45.632]], "sites_fractional": [["Si", 0.0048, 0.5082, 0.6021], ["Si", 0.1711, 0.8412, 0.6], ["Si", 0.0037, 0.0106, 0.6023], ["Si", 0.1688, 0.3367, 0.5996], ["Si", 0.3329, 0.6697, 0.5981], ["Si", 0.3411, 0.1736, 0.6028], ["Si", 0.5021, 0.5088, 0.6009], ["Si", 0.6679, 0.8386, 0.6], ["Si", 0.4986, 0.0027, 0.5991], ["Si", 0.666, 0.3375, 0.6016], ["Si", 0.8379, 0.6702, 0.602], ["Si", 0.8301, 0.1674, 0.5997], ["C", 0.1675, 0.6719, 0.5861], ["C", 0.335, 0.0055, 0.5864], ["C", 0.1721, 0.1711, 0.5876], ["C", 0.3347, 0.5035, 0.5861], ["C", 0.5006, 0.8366, 0.586], ["C", 0.5027, 0.3414, 0.5874], ["C", 0.6717, 0.6723, 0.5876], ["C", 0.8347, 0.0034, 0.5865], ["C", 0.6658, 0.1706, 0.587], ["C", 0.8357, 0.5029, 0.5882], ["C", 0.0017, 0.8396, 0.5885], ["C", 0.9993, 0.3372, 0.5876], ["Si", 0.1664, 0.6673, 0.5452], ["Si", 0.3333, 0.001, 0.5453], ["Si", 0.168, 0.1671, 0.546], ["Si", 0.3337, 0.4999, 0.5451], ["Si", 0.5, 0.8339, 0.5449], ["Si", 0.5001, 0.3348, 0.546], ["Si", 0.6681, 0.6675, 0.5458], ["Si", 0.8337, 0.0002, 0.5454], ["Si", 0.6664, 0.1675, 0.5454], ["Si", 0.8337, 0.5002, 0.5461], ["Si", 0.9999, 0.8346, 0.5461], ["Si", 0.9994, 0.3341, 0.5458], ["C", 0.1667, 0.5, 0.5317], ["C", 0.3333, 0.8333, 0.5317], ["C", 0.1667, 1.0, 0.5317], ["C", 0.3333, 0.3333, 0.5317], ["C", 0.5, 0.6667, 0.5317], ["C", 0.5, 0.1667, 0.5317], ["C", 0.6667, 0.5, 0.5317], ["C", 0.8333, 0.8333, 0.5317], ["C", 0.6667, 1.0, 0.5317], ["C", 0.8333, 0.3333, 0.5317], ["C", 0.0, 0.6667, 0.5317], ["C", 0.0, 0.1667, 0.5317], ["Si", 0.1667, 0.5, 0.4902], ["Si", 0.3333, 0.8333, 0.4902], ["Si", 0.1667, 1.0, 0.4902], ["Si", 0.3333, 0.3333, 0.4902], ["Si", 0.5, 0.6667, 0.4902], ["Si", 0.5, 0.1667, 0.4902], ["Si", 0.6667, 0.5, 0.4902], ["Si", 0.8333, 0.8333, 0.4902], ["Si", 0.6667, 1.0, 0.4902], ["Si", 0.8333, 0.3333, 0.4902], ["Si", 0.0, 0.6667, 0.4902], ["Si", 0.0, 0.1667, 0.4902], ["C", 0.1667, 0.6667, 0.4764], ["C", 0.3333, 0.0, 0.4764], ["C", 0.1667, 0.1667, 0.4764], ["C", 0.3333, 0.5, 0.4764], ["C", 0.5, 0.8333, 0.4764], ["C", 0.5, 0.3333, 0.4764], ["C", 0.6667, 0.6667, 0.4764], ["C", 0.8333, 0.0, 0.4764], ["C", 0.6667, 0.1667, 0.4764], ["C", 0.8333, 0.5, 0.4764], ["C", 0.0, 0.8333, 0.4764], ["C", 0.0, 0.3333, 0.4764], ["Si", 0.1667, 0.6667, 0.435], ["Si", 0.3333, 0.0, 0.435], ["Si", 0.1667, 0.1667, 0.435], ["Si", 0.3333, 0.5, 0.435], ["Si", 0.5, 0.8333, 0.435], ["Si", 0.5, 0.3333, 0.435], ["Si", 0.6667, 0.6667, 0.435], ["Si", 0.8333, 0.0, 0.435], ["Si", 0.6667, 0.1667, 0.435], ["Si", 0.8333, 0.5, 0.435], ["Si", 0.0, 0.8333, 0.435], ["Si", 0.0, 0.3333, 0.435], ["C", 1.0, 0.5, 0.4213], ["C", 0.1667, 0.8333, 0.4213], ["C", 0.0, 0.0, 0.4213], ["C", 0.1667, 0.3333, 0.4213], ["C", 0.3333, 0.6667, 0.4213], ["C", 0.3333, 0.1667, 0.4213], ["C", 0.5, 0.5, 0.4213], ["C", 0.6667, 0.8333, 0.4213], ["C", 0.5, 1.0, 0.4213], ["C", 0.6667, 0.3333, 0.4213], ["C", 0.8333, 0.6667, 0.4213], ["C", 0.8333, 0.1667, 0.4213], ["Si", 1.0, 0.5, 0.3798], ["Si", 0.1667, 0.8333, 0.3798], ["Si", 0.0, 0.0, 0.3798], ["Si", 0.1667, 0.3333, 0.3798], ["Si", 0.3333, 0.6667, 0.3798], ["Si", 0.3333, 0.1667, 0.3798], ["Si", 0.5, 0.5, 0.3798], ["Si", 0.6667, 0.8333, 0.3798], ["Si", 0.5, 1.0, 0.3798], ["Si", 0.6667, 0.3333, 0.3798], ["Si", 0.8333, 0.6667, 0.3798], ["Si", 0.8333, 0.1667, 0.3798], ["C", 0.1667, 0.6667, 0.366], ["C", 0.3333, 0.0, 0.366], ["C", 0.1667, 0.1667, 0.366], ["C", 0.3333, 0.5, 0.366], ["C", 0.5, 0.8333, 0.366], ["C", 0.5, 0.3333, 0.366], ["C", 0.6667, 0.6667, 0.366], ["C", 0.8333, 0.0, 0.366], ["C", 0.6667, 0.1667, 0.366], ["C", 0.8333, 0.5, 0.366], ["C", 0.0, 0.8333, 0.366], ["C", 0.0, 0.3333, 0.366], ["H", 0.1667, 0.6667, 0.3426], ["H", 0.3333, 0.0, 0.3426], ["H", 0.1667, 0.1667, 0.3426], ["H", 0.3333, 0.5, 0.3426], ["H", 0.5, 0.8333, 0.3426], ["H", 0.5, 0.3333, 0.3426], ["H", 0.6667, 0.6667, 0.3426], ["H", 0.8333, 0.0, 0.3426], ["H", 0.6667, 0.1667, 0.3426], ["H", 0.8333, 0.5, 0.3426], ["H", 0.0, 0.8333, 0.3426], ["H", 0.0, 0.3333, 0.3426], ["Si", 0.997, 0.4945, 0.0012], ["Si", 0.1687, 0.8259, 0.9995], ["Si", 0.9973, 0.9967, 0.0006], ["Si", 0.1609, 0.3254, 0.001], ["Si", 0.3272, 0.6584, 0.9978], ["Si", 0.3263, 0.1585, 0.0003], ["Si", 0.4995, 0.499, 0.9996], ["Si", 0.6689, 0.8277, 0.9984], ["Si", 0.4956, 0.9988, 0.999], ["Si", 0.6688, 0.3305, 1.0], ["Si", 0.8305, 0.6602, 0.0012], ["Si", 0.8306, 0.1604, 0.0006], ["C", 0.1648, 0.6607, 0.0139], ["C", 0.3304, 0.995, 0.0141], ["C", 0.164, 0.1622, 0.0147], ["C", 0.3306, 0.4949, 0.0129], ["C", 0.4982, 0.8291, 0.0105], ["C", 0.4977, 0.3289, 0.0119], ["C", 0.6653, 0.6631, 0.0142], ["C", 0.8302, 0.9949, 0.014], ["C", 0.6643, 0.1616, 0.0135], ["C", 0.8326, 0.4964, 0.0149], ["C", 0.0006, 0.8294, 0.0124], ["C", 0.9962, 0.328, 0.0142], ["Si", 0.1665, 0.6658, 0.0551], ["Si", 0.3327, 0.9989, 0.0552], ["Si", 0.1663, 0.1659, 0.0555], ["Si", 0.3329, 0.4993, 0.0547], ["Si", 0.4997, 0.8325, 0.0539], ["Si", 0.4995, 0.3326, 0.0545], ["Si", 0.6662, 0.6663, 0.0552], ["Si", 0.8323, 0.9989, 0.0552], ["Si", 0.6661, 0.1655, 0.055], ["Si", 0.8332, 0.4994, 0.0556], ["Si", 0.0006, 0.8327, 0.0547], ["Si", 0.9991, 0.3323, 0.0555], ["C", 0.1667, 0.5, 0.0689], ["C", 0.3333, 0.8333, 0.0689], ["C", 0.1667, 1.0, 0.0689], ["C", 0.3333, 0.3333, 0.0689], ["C", 0.5, 0.6667, 0.0689], ["C", 0.5, 0.1667, 0.0689], ["C", 0.6667, 0.5, 0.0689], ["C", 0.8333, 0.8333, 0.0689], ["C", 0.6667, 1.0, 0.0689], ["C", 0.8333, 0.3333, 0.0689], ["C", 0.0, 0.6667, 0.0689], ["C", 0.0, 0.1667, 0.0689], ["Si", 0.1667, 0.5, 0.1104], ["Si", 0.3333, 0.8333, 0.1104], ["Si", 0.1667, 1.0, 0.1104], ["Si", 0.3333, 0.3333, 0.1104], ["Si", 0.5, 0.6667, 0.1104], ["Si", 0.5, 0.1667, 0.1104], ["Si", 0.6667, 0.5, 0.1104], ["Si", 0.8333, 0.8333, 0.1104], ["Si", 0.6667, 1.0, 0.1104], ["Si", 0.8333, 0.3333, 0.1104], ["Si", 0.0, 0.6667, 0.1104], ["Si", 0.0, 0.1667, 0.1104], ["C", 0.1667, 0.6667, 0.1242], ["C", 0.3333, 0.0, 0.1242], ["C", 0.1667, 0.1667, 0.1242], ["C", 0.3333, 0.5, 0.1242], ["C", 0.5, 0.8333, 0.1242], ["C", 0.5, 0.3333, 0.1242], ["C", 0.6667, 0.6667, 0.1242], ["C", 0.8333, 0.0, 0.1242], ["C", 0.6667, 0.1667, 0.1242], ["C", 0.8333, 0.5, 0.1242], ["C", 0.0, 0.8333, 0.1242], ["C", 0.0, 0.3333, 0.1242], ["Si", 0.1667, 0.6667, 0.1655], ["Si", 0.3333, 0.0, 0.1655], ["Si", 0.1667, 0.1667, 0.1655], ["Si", 0.3333, 0.5, 0.1655], ["Si", 0.5, 0.8333, 0.1655], ["Si", 0.5, 0.3333, 0.1655], ["Si", 0.6667, 0.6667, 0.1655], ["Si", 0.8333, 0.0, 0.1655], ["Si", 0.6667, 0.1667, 0.1655], ["Si", 0.8333, 0.5, 0.1655], ["Si", 0.0, 0.8333, 0.1655], ["Si", 0.0, 0.3333, 0.1655], ["C", 1.0, 0.5, 0.1792], ["C", 0.1667, 0.8333, 0.1792], ["C", 0.0, 0.0, 0.1792], ["C", 0.1667, 0.3333, 0.1792], ["C", 0.3333, 0.6667, 0.1792], ["C", 0.3333, 0.1667, 0.1792], ["C", 0.5, 0.5, 0.1792], ["C", 0.6667, 0.8333, 0.1792], ["C", 0.5, 1.0, 0.1792], ["C", 0.6667, 0.3333, 0.1792], ["C", 0.8333, 0.6667, 0.1792], ["C", 0.8333, 0.1667, 0.1792], ["Si", 1.0, 0.5, 0.2207], ["Si", 0.1667, 0.8333, 0.2207], ["Si", 0.0, 0.0, 0.2207], ["Si", 0.1667, 0.3333, 0.2207], ["Si", 0.3333, 0.6667, 0.2207], ["Si", 0.3333, 0.1667, 0.2207], ["Si", 0.5, 0.5, 0.2207], ["Si", 0.6667, 0.8333, 0.2207], ["Si", 0.5, 1.0, 0.2207], ["Si", 0.6667, 0.3333, 0.2207], ["Si", 0.8333, 0.6667, 0.2207], ["Si", 0.8333, 0.1667, 0.2207], ["C", 0.1667, 0.6667, 0.2345], ["C", 0.3333, 0.0, 0.2345], ["C", 0.1667, 0.1667, 0.2345], ["C", 0.3333, 0.5, 0.2345], ["C", 0.5, 0.8333, 0.2345], ["C", 0.5, 0.3333, 0.2345], ["C", 0.6667, 0.6667, 0.2345], ["C", 0.8333, 0.0, 0.2345], ["C", 0.6667, 0.1667, 0.2345], ["C", 0.8333, 0.5, 0.2345], ["C", 0.0, 0.8333, 0.2345], ["C", 0.0, 0.3333, 0.2345], ["H", 0.1667, 0.6667, 0.258], ["H", 0.3333, 0.0, 0.258], ["H", 0.1667, 0.1667, 0.258], ["H", 0.3333, 0.5, 0.258], ["H", 0.5, 0.8333, 0.258], ["H", 0.5, 0.3333, 0.258], ["H", 0.6667, 0.6667, 0.258], ["H", 0.8333, 0.0, 0.258], ["H", 0.6667, 0.1667, 0.258], ["H", 0.8333, 0.5, 0.258], ["H", 0.0, 0.8333, 0.258], ["H", 0.0, 0.3333, 0.258], ["Zn", 0.236, 0.536, 0.8858], ["O", 0.9933, 0.2103, 0.7249], ["O", 0.1278, 0.8162, 0.8735], ["O", 0.6502, 0.8406, 0.636], ["Al", 0.4521, 0.6479, 0.7141], ["O", 0.8737, 0.8921, 0.7275], ["Al", 0.91, 0.4725, 0.7505], ["O", 0.522, 0.9471, 0.7883], ["O", 0.3969, 0.0248, 0.9091], ["O", 0.5076, 0.5221, 0.9636], ["Al", 0.1652, 0.3984, 0.7888], ["Zn", 0.8276, 0.6675, 0.7891], ["Zn", 0.6483, 0.5006, 0.6591], ["O", 0.8509, 0.6621, 0.6387], ["Zn", 0.6609, 0.154, 0.9419], ["O", 0.9925, 0.4888, 0.9647], ["O", 0.3296, 0.6616, 0.6344], ["O", 0.5823, 0.6337, 0.9062], ["Zn", 0.3543, 0.1785, 0.8985], ["Al", 0.979, 0.3556, 0.71], ["O", 0.1347, 0.4631, 0.9221], ["O", 0.1427, 0.3076, 0.9651], ["O", 0.16, 0.3422, 0.6353], ["O", 0.766, 0.3269, 0.7782], ["O", 0.1968, 0.8199, 0.9634], ["O", 0.6685, 0.8346, 0.8584], ["Zn", 0.6536, 0.0084, 0.8682], ["O", 0.9886, 0.1477, 0.9219], ["Al", 0.8399, 0.4952, 0.9428], ["O", 0.3907, 0.4681, 0.7313], ["Al", 0.324, 0.0404, 0.7203], ["O", 0.8329, 0.1548, 0.9636], ["Al", 0.8118, 0.831, 0.6901], ["O", 0.2887, 0.2849, 0.9194], ["O", 0.6457, 0.3406, 0.8732], ["Al", 0.9983, 0.8014, 0.9065], ["O", 0.1602, 0.2377, 0.7771], ["O", 0.0297, 0.3391, 0.6758], ["O", 0.8102, 0.3224, 0.7241], ["O", 0.3461, 0.193, 0.8572], ["O", 0.0031, 0.6483, 0.9235], ["Al", 0.9897, 0.3019, 0.9384], ["O", 0.6956, 0.3367, 0.9648], ["O", 0.9423, 0.7643, 0.6907], ["O", 0.0597, 0.0389, 0.8241], ["O", 0.163, 0.371, 0.861], ["O", 0.6659, 0.0106, 0.733], ["Al", 0.9737, 0.167, 0.656], ["O", 0.3679, 0.7574, 0.7312], ["Al", 0.4403, 0.9975, 0.8156], ["Al", 0.672, 0.6361, 0.9419], ["Al", 0.18, 0.4991, 0.6568], ["O", 0.4953, 0.0011, 0.6355], ["O", 0.1844, 0.7238, 0.6797], ["Al", 0.51, 0.1921, 0.6622], ["O", 0.0545, 0.5393, 0.7218], ["O", 0.0322, 0.537, 0.6385], ["Al", 0.4648, 0.3517, 0.7223], ["O", 0.8464, 0.6658, 0.8765], ["Al", 0.0161, 0.0697, 0.7882], ["O", 0.8359, 0.327, 0.92], ["Al", 0.3451, 0.8726, 0.6617], ["Al", 0.6617, 0.5282, 0.8855], ["Al", 0.1403, 0.1366, 0.9391], ["Al", 0.8444, 0.0382, 0.7337], ["Al", 0.9847, 0.8126, 0.7359], ["O", 0.6951, 0.9671, 0.912], ["O", 0.557, 0.4901, 0.8517], ["Al", 0.1626, 0.6383, 0.9373], ["O", 0.2943, 0.1295, 0.9647], ["Al", 0.3052, 0.9886, 0.9441], ["O", 0.0027, 0.296, 0.8142], ["Al", 0.9816, 0.6613, 0.8559], ["Al", 0.6598, 0.9999, 0.6602], ["Al", 0.9908, 0.3338, 0.8503], ["Al", 0.4936, 0.6862, 0.6575], ["Al", 0.8026, 0.3415, 0.8827], ["O", 0.961, 0.4816, 0.8614], ["O", 0.8251, 0.0081, 0.6814], ["O", 0.0282, 0.4137, 0.7683], ["O", 0.2955, 0.1855, 0.7227], ["Zn", 0.1816, 0.2063, 0.8486], ["O", 0.9009, 0.6334, 0.7529], ["O", 0.371, 0.0247, 0.6846], ["O", 0.3675, 0.1766, 0.6376], ["O", 0.5103, 0.5385, 0.6369], ["Zn", 0.6079, 0.6748, 0.8335], ["O", 0.6416, 0.6278, 0.7961], ["Al", 0.649, 0.1552, 0.7174], ["O", 0.6555, 0.3349, 0.6377], ["O", 0.645, 0.1438, 0.6797], ["Zn", 0.1901, 0.2747, 0.7349], ["O", 0.2636, 0.9316, 0.8082], ["O", 0.8152, 0.6378, 0.9655], ["O", 0.5041, 0.1403, 0.7407], ["O", 0.8647, 0.0814, 0.7744], ["O", 0.6209, 0.6928, 0.6886], ["O", 0.1775, 0.8427, 0.6363], ["O", 0.2881, 0.7225, 0.902], ["O", 0.5619, 0.7207, 0.7489], ["Al", 0.0245, 0.7103, 0.6594], ["Zn", 0.3224, 0.4591, 0.9409], ["Al", 0.8399, 0.9848, 0.9392], ["O", 0.1754, 0.8665, 0.7309], ["Al", 0.0935, 0.8966, 0.8103], ["O", 0.345, 0.5214, 0.7911], ["O", 0.4837, 0.0209, 0.9631], ["O", 0.3025, 0.6365, 0.9622], ["O", 0.7006, 0.5002, 0.9217], ["O", 0.8179, 0.2054, 0.8635], ["Al", 0.8798, 0.2517, 0.7842], ["Al", 0.3185, 0.8808, 0.8822], ["Al", 0.5235, 0.8639, 0.7557], ["O", 0.3342, 0.5632, 0.6824], ["O", 0.5231, 0.2073, 0.8116], ["O", 0.0118, 0.9069, 0.7752], ["O", 0.4563, 0.9559, 0.8537], ["O", 0.8479, 0.8366, 0.9169], ["O", 0.0051, 0.0372, 0.6375], ["O", 0.4931, 0.8446, 0.6756], ["Al", 0.6932, 0.8147, 0.8954], ["O", 0.9719, 0.7129, 0.8199], ["O", 0.1423, 0.9764, 0.9219], ["Al", 0.1987, 0.717, 0.7177], ["O", 0.9924, 0.0096, 0.965], ["Al", 0.4972, 0.5522, 0.7695], ["O", 0.5489, 0.3468, 0.6896], ["Al", 0.5193, 0.309, 0.8439], ["Al", 0.5761, 0.2619, 0.7741], ["O", 0.5448, 0.3973, 0.759], ["O", 0.8178, 0.1477, 0.6359], ["O", 0.6977, 0.824, 0.9626]]}, "definitions": "The barrier for holes is the channel's valence edge less the insulator's, and that for electrons is the insulator's conduction edge less the channel's. By our own rule, the glass's valence edge passes over one filled level for every 20 anions, which in oxides usually puts it 0.2 to 0.7 eV under the highest, and with nitrogen can put it further. Its conduction edge passes over up to as many empty levels that are spread over fewer than ten atoms.", "run_times": ["r²SCAN and HSE06 on the channel's crystal (8 atoms): 8 s on 16 vCPUs (Intel Xeon).", "melt, quench and vibrations of the glass with PET-MAD, 6 runs (132 atoms): 2,350 to 3,470 s each on 4 vCPUs (AMD EPYC).", "r²SCAN relaxation of the glass in the DFT code, 6 runs (132 atoms): 108 to 522 s each on 16 vCPUs (AMD EPYC, Intel Xeon).", "levels of the glass in the DFT code, once with HSE06 and twice with dielectric-dependent PBE0, 6 runs (132 atoms): 245 to 534 s each on 16 vCPUs (AMD EPYC, Intel Xeon).", "melt and quench of the insulator on the channel with PET-MAD, 10 runs (300 atoms): 749 to 1,697 s each on 16 vCPUs (AMD EPYC, Intel Xeon).", "r²SCAN relaxation of the stack in the DFT code, 10 runs (396 atoms): 155 to 373 s each on 16 vCPUs (AMD EPYC, Intel Xeon)."]}